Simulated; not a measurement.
{"material": "I4/m Zr₅Te₄(100) on Fd-3m YIr₂(110)", "family": "joints between two conductors", "design": {"substrate": "YIr2", "film": "Zr5Te4", "fit": 1}, "method": "One abrupt interface between two stoichiometric slabs in vacuum, at 0 K, with the film strained to the substrate. Indices are on the axes of each space group's standard setting. Each crystal was relaxed beforehand in r²SCAN+rVV10 in VASP. The learned potential PET-MAD ranked its faces and endings, and with D3 chose the arrangement, and but for magnetic metals and some other magnets set the film's thinning and inner displacements and each slab's far face, which DFT holds as they are. r²SCAN+rVV10 in our DFT code (PAW, 480 eV, dipole correction) relaxed up to 6 Å on each side of the interface, and the same atoms of each slab alone, for up to three pairs of endings. The values are those of the pair with the highest work of separation less the cost of its two cuts, which is the potential's less what the bare slabs gain in DFT.", "check_against_measurements": {"summary": "The works were compared with published values for 30 pairs. The 6 pairs of solid elements, whose values rest on estimated surface energies, were 0.27 J/m² off (root mean square), but the 24 of a metal on a carbide, nitride or boride, mostly measured as liquid drops and then raised by 28% (the median by which the solid metals' calculated surface energies exceed their liquids' measured surface tensions), were 1.3 J/m² too high on average, and their differences hardly beat predicting none (1.15 against 1.26 J/m²). The work functions of 41 faces, nearly all of elements, were 0.31 eV off, and 0.11 eV too low on average. Works between other compounds, and the distance, are unchecked. About a fifth of the library was added after this comparison: most of its magnets, ordered alloys and semimetals, every crystal of over 24 atoms, and those with Pr, Nd or a noble gas.", "properties": {"work of separation": {"bar": "missed, with an error in a change of 1.18 J/m², against a bar of 0.45 and 1.44 for predicting no change", "least_change_taken_as_resolved": "1.45 J/m²"}, "contact potential": {"bar": "missed, with an error in a change of 0.41 eV, against a bar of 0.30 and 0.82 for predicting no change", "least_change_taken_as_resolved": "0.45 eV"}}}, "warnings": ["Nothing tests how far the two crystals would react in time, or whether this interface could be grown. Other faces, endings or oxygen contents can give very different values."], "caution": "Some of these results are doubtful; see the notes after them.", "substrate": {"formula": "YIr2", "space_group": "Fd-3m", "lattice_lengths_A": [7.514, 7.514, 7.514], "face": "(110)", "cells_in_the_ending": 1, "outer_planes_before_relaxing": "Ir₂, Y₂Ir₂ at 1.3 Å, Ir₂ at 2.7 Å", "on_the_relaxed_bare_face": "each element's outermost atom lies at a depth of 0.0 Å for Ir and 1.0 Å for Y", "bare_work_function_eV": 4.53}, "film": {"formula": "Zr5Te4", "space_group": "I4/m", "lattice_lengths_A": [10.804, 10.804, 3.87], "face": "(100)", "cells_in_the_ending": 1, "outer_planes_before_relaxing": "Te, Zr at 1.0 Å, Zr at 1.6 Å, Te at 2.5 Å", "on_the_relaxed_bare_face": "each element's outermost atom lies at a depth of 0.0 Å for Te and 1.1 Å for Zr", "note": "The lattice lengths are the unstrained crystal's, and the bare levels the strained film's.", "bare_work_function_eV": 3.44}, "fit": "2 cells of Zr₅Te₄(100) on 2 of YIr₂(110), with [001] along [001], in 79.8 Å² and 114 atoms; the film is strained by −1.7% and −2.9% in the plane and +2.4% along its normal", "values": {"work_of_separation_J_per_m2": 2.85, "shortest_distance_across_A": 2.62, "contact_potential_eV": -1.09}, "standard_errors": {}, "definitions": {"work_of_separation_J_per_m2": "The energy to part the interface into two relaxed slabs, with the film still strained.", "shortest_distance_across_A": "The shortest distance between an atom of the substrate and one of the film.", "contact_potential_eV": "The film's work function less the substrate's, on the bare faces that join."}, "search": ["the learned potential PET-MAD, with D3's dispersion, relaxed 32 placings of 3 pairs of endings, and has a work of separation of 3.08 J/m² for this one", "YIr₂ ends, before relaxing and in one cell of its face, in Ir₂, Y₂Ir₂ at 1.3 Å, Ir₂ at 2.7 Å", "Zr₅Te₄ ends, before relaxing and in one cell of its face, in Te, Zr at 1.0 Å, Zr at 1.6 Å, Te at 2.5 Å"], "other_endings": ["in the same DFT with YIr₂ ending in Ir, Y₂Ir₂ at 1.3 Å, Ir₂ at 2.7 Å (the cut goes through a plane of Ir₂, and leaves it partly filled, with Ir), which ranks 0.87 J/m² behind: contact potential −0.77 eV and work of separation 1.89 J/m², with a bare work function of 4.21 eV for YIr₂ and Zr–Ir nearest across (its joined cell's furthest atom, of Zr, moved 1.76 Å; less sure, for a rearranged joined cell)"], "bonding": "shortest distance across 2.62 Å (Zr–Ir, the film's atom first); contacts within 1.17 times their covalent radii and 0.7 Å of both atoms' shortest: Zr–Ir 16.3 per nm² at 2.62–3.34 Å, Te–Ir 8.8 per nm² at 2.63–2.85 Å, Te–Y 2.5 per nm² at 3.04–3.36 Å, Zr–Y 2.5 per nm² at 3.24–3.30 Å", "structure": {"cell_A": [[0.0, 7.514, 0.0], [-10.626, 0.0, 0.0], [0.0, 0.0, 43.2]], "symbols": "Y Y Ir Ir Ir Ir Y Y Ir Ir Ir Ir Y Y Ir Ir Ir Ir Y Y Ir Ir Ir Ir Y Y Ir Ir Ir Ir Y Y Ir Ir Ir Ir Y Y Ir Ir Ir Ir Y Y Ir Ir Ir Ir Y Y Ir Ir Ir Ir Y Y Ir Ir Ir Ir Te Zr Zr Te Zr Te Zr Zr Te Te Zr Zr Te Zr Te Zr Zr Te Te Zr Zr Te Zr Te Zr Zr Te Te Zr Zr Te Zr Te Zr Zr Te Te Zr Zr Te Zr Te Zr Zr Te Te Zr Zr Te Zr Te Zr Zr Te", "substrate_atoms": 60, "positions_from_the_learned_potential_A": [[-5.3, 2.04, 7.01], [-2.65, 7.36, 7.01], [-1.32, 4.69, 7.19], [-3.98, 4.7, 7.19], [-2.65, 2.73, 8.16], [-5.31, 6.66, 8.15], [-2.65, 5.63, 9.66], [-5.31, 3.77, 9.66], [-3.98, 0.94, 9.59], [-1.33, 0.94, 9.59], [-5.31, 6.58, 10.88], [-2.65, 2.81, 10.88], [-5.31, 1.88, 12.24], [-2.66, 0.0, 12.24], [-1.33, 4.7, 12.24], [-3.98, 4.7, 12.24], [-2.66, 2.82, 13.57], [-5.31, 6.57, 13.57], [-2.65, 5.61, 14.89], [-5.32, 3.8, 14.86], [-3.97, 0.93, 14.89], [-1.34, 0.93, 14.93], [-5.28, 6.57, 16.24], [-2.69, 2.85, 16.23], [-5.33, 1.95, 17.36], [-2.67, 7.39, 17.54], [-1.25, 4.62, 17.57], [-3.98, 4.72, 17.64], [-2.51, 2.62, 18.94], [-5.45, 6.67, 18.95], [-10.62, 2.04, 7.01], [-7.96, 7.36, 7.01], [-6.63, 4.69, 7.19], [-9.29, 4.7, 7.19], [-7.97, 2.73, 8.16], [-10.62, 6.66, 8.15], [-7.97, 5.63, 9.66], [-10.62, 3.77, 9.66], [-9.29, 0.94, 9.59], [-6.64, 0.94, 9.59], [-10.63, 6.58, 10.88], [-7.97, 2.81, 10.88], [0.0, 1.88, 12.24], [-7.97, 0.0, 12.24], [-6.64, 4.7, 12.24], [-9.3, 4.7, 12.24], [-7.97, 2.82, 13.57], [0.0, 6.57, 13.57], [-7.97, 5.62, 14.86], [-10.62, 3.75, 14.91], [-9.29, 0.92, 14.89], [-6.65, 0.92, 14.88], [-10.62, 6.53, 16.21], [-7.98, 2.76, 16.28], [-10.61, 1.85, 17.55], [-7.92, 7.38, 17.57], [-6.63, 4.66, 17.52], [-9.26, 4.67, 17.55], [-8.04, 2.78, 19.0], [-10.5, 6.77, 18.96], [-4.46, 6.58, 36.19], [-2.58, 4.7, 35.05], [-5.77, 4.7, 34.4], [-0.78, 6.58, 33.76], [-3.85, 2.83, 33.08], [-6.95, 2.83, 32.55], [-1.75, 4.7, 31.72], [-5.28, 4.7, 31.02], [-9.7, 4.72, 30.64], [-3.26, 2.82, 30.05], [-7.71, 2.85, 29.71], [-0.57, 2.83, 29.03], [-6.09, 4.72, 28.17], [-9.14, 4.71, 27.6], [-1.55, 4.7, 27.02], [-7.08, 2.84, 26.17], [-10.56, 2.81, 25.48], [-4.38, 6.6, 25.14], [-8.57, 4.72, 24.58], [-2.35, 4.71, 24.28], [-5.89, 4.64, 23.4], [-0.79, 6.53, 22.74], [-3.56, 2.98, 22.15], [-7.56, 2.94, 21.69], [-10.32, 4.2, 19.9], [-5.56, 4.13, 19.9], [-4.41, 1.25, 20.13], [-4.46, 2.82, 36.19], [-2.58, 0.95, 35.05], [-5.77, 0.95, 34.4], [-0.78, 2.82, 33.76], [-3.85, 6.58, 33.08], [-6.95, 6.58, 32.55], [-1.75, 0.95, 31.72], [-5.28, 0.95, 31.02], [-9.7, 0.96, 30.64], [-3.26, 6.58, 30.05], [-7.71, 6.61, 29.71], [-0.57, 6.59, 29.03], [-6.09, 0.96, 28.17], [-9.14, 0.96, 27.6], [-1.55, 0.94, 27.02], [-7.08, 6.59, 26.17], [-10.56, 6.57, 25.48], [-4.38, 2.84, 25.14], [-8.57, 0.93, 24.55], [-2.36, 0.98, 24.18], [-5.92, 1.05, 23.39], [-0.66, 2.82, 22.66], [-3.85, 6.59, 22.03], [-6.84, 6.52, 21.34], [-1.46, 0.79, 20.55], [-8.98, 0.77, 20.49], [-2.58, 5.08, 19.99]], "relaxed_positions_A": [[-5.3, 2.04, 7.01], [-2.65, 7.36, 7.01], [-1.32, 4.69, 7.19], [-3.98, 4.7, 7.19], [-2.65, 2.73, 8.16], [-5.31, 6.66, 8.15], [-2.65, 5.63, 9.66], [-5.31, 3.77, 9.66], [-3.98, 0.94, 9.59], [-1.33, 0.94, 9.59], [-5.31, 6.58, 10.88], [-2.65, 2.81, 10.88], [-5.31, 1.88, 12.24], [-2.66, 0.0, 12.24], [-1.33, 4.7, 12.24], [-3.98, 4.7, 12.24], [-2.66, 2.82, 13.57], [-5.31, 6.57, 13.57], [-2.64, 5.62, 14.9], [-5.3, 3.81, 14.89], [-3.98, 0.94, 14.91], [-1.34, 0.93, 14.91], [-5.27, 6.56, 16.2], [-2.66, 2.85, 16.21], [-5.33, 1.92, 17.38], [-2.68, 7.41, 17.56], [-1.27, 4.65, 17.63], [-3.99, 4.72, 17.61], [-2.55, 2.63, 18.95], [-5.47, 6.73, 18.92], [-10.62, 2.04, 7.01], [-7.96, 7.36, 7.01], [-6.63, 4.69, 7.19], [-9.29, 4.7, 7.19], [-7.97, 2.73, 8.16], [-10.62, 6.66, 8.15], [-7.97, 5.63, 9.66], [-10.62, 3.77, 9.66], [-9.29, 0.94, 9.59], [-6.64, 0.94, 9.59], [-10.63, 6.58, 10.88], [-7.97, 2.81, 10.88], [0.0, 1.88, 12.24], [-7.97, 0.0, 12.24], [-6.64, 4.7, 12.24], [-9.3, 4.7, 12.24], [-7.97, 2.82, 13.57], [0.0, 6.57, 13.57], [-7.97, 5.61, 14.86], [-10.65, 3.75, 14.92], [-9.3, 0.93, 14.88], [-6.64, 0.93, 14.87], [-10.62, 6.52, 16.18], [-7.97, 2.77, 16.24], [-10.64, 1.83, 17.53], [-7.95, 7.37, 17.53], [-6.64, 4.66, 17.54], [-9.28, 4.64, 17.5], [-8.02, 2.78, 18.95], [-10.5, 6.79, 18.95], [-4.41, 6.64, 36.23], [-2.52, 4.76, 35.09], [-5.72, 4.76, 34.44], [-0.73, 6.64, 33.8], [-3.8, 2.88, 33.12], [-6.9, 2.88, 32.59], [-1.7, 4.76, 31.75], [-5.22, 4.76, 31.05], [-9.64, 4.78, 30.68], [-3.21, 2.88, 30.09], [-7.66, 2.91, 29.74], [-0.52, 2.89, 29.07], [-6.04, 4.78, 28.2], [-9.08, 4.77, 27.63], [-1.5, 4.76, 27.06], [-7.03, 2.89, 26.2], [-10.51, 2.87, 25.52], [-4.33, 6.66, 25.17], [-8.52, 4.77, 24.6], [-2.28, 4.77, 24.29], [-5.84, 4.68, 23.45], [-0.71, 6.61, 22.76], [-3.51, 3.07, 22.16], [-7.6, 3.04, 21.64], [-10.35, 4.12, 19.89], [-5.51, 4.19, 19.88], [-4.43, 1.26, 20.2], [-4.41, 2.88, 36.23], [-2.52, 1.01, 35.09], [-5.72, 1.0, 34.44], [-0.73, 2.88, 33.8], [-3.8, 6.64, 33.12], [-6.9, 6.64, 32.59], [-1.7, 1.0, 31.75], [-5.22, 1.0, 31.05], [-9.64, 1.02, 30.68], [-3.21, 6.64, 30.09], [-7.66, 6.67, 29.74], [-0.52, 6.65, 29.07], [-6.04, 1.02, 28.2], [-9.08, 1.02, 27.63], [-1.5, 1.0, 27.06], [-7.03, 6.65, 26.2], [-10.51, 6.63, 25.52], [-4.33, 2.9, 25.17], [-8.5, 0.99, 24.57], [-2.29, 1.04, 24.22], [-5.86, 1.16, 23.34], [-0.62, 2.88, 22.67], [-3.8, 6.63, 22.09], [-6.79, 6.56, 21.36], [-1.43, 0.85, 20.57], [-8.98, 0.76, 20.47], [-2.54, 5.13, 20.03]], "largest_force_eV_per_A": 0.047}, "notes_on_the_results": {"warnings": ["The joined cell has rearranged, moving an atom of Zr in Zr₅Te₄ by 3.8 Å, and another search could end elsewhere."]}, "run_times": ["structure search with the learned potential PET-MAD and D3 (114 atoms): 469 s on 16 vCPUs (AMD EPYC).", "r²SCAN+rVV10 relaxation of a slab in our DFT code, 5 runs (54 to 114 atoms): 57 to 421 s each on 16 vCPUs (Intel Xeon).", "r²SCAN+rVV10 single point of a slab in our DFT code, 5 runs (54 to 114 atoms): 77 to 885 s each on 16 vCPUs (Intel Xeon)."]}